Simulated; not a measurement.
{"material": "amorphous Bi₄₄Ba₄₀Pb₁₆ oxide", "family": "optical oxide films and glasses", "design": {"base": "Bi", "second": "Ba", "second_percent": 40, "third": "Pb", "third_percent": 16, "fourth": null, "fourth_percent": 0}, "nominal_atomic_percent": {"Ba": 18.02, "Bi": 19.82, "O": 54.95, "Pb": 7.21}, "method": "One cell of this glass, which learned potentials quenched from the melt and DFT then relaxed. One cell's values scatter about the glass's. Springs kept the hot anions from pairing. So fast a quench leaves more disorder than a real glass has, and the composition may really crystallise or unmix. VASP then calculated the cells in r²SCAN+rVV10 at one k-point, without spin. A cell counts as relaxed if no force is over 0.15 eV/Å. A learned potential proposes how the ions follow a strain or a field, and directions in which it slides are pinned. That can leave one cell's modulus a fifth too high. The moduli are Voigt's averages, an upper bound. Neighbours are counted within 1.32 times the cation's usual distance to its three nearest anions, and their means are over the cations. The mean bond length averages each kind of bond's median. The formation energy is from the elements' crystals and molecules, whose runs had their own cutoff and k-meshes, with no correction. The electrons' responses are plain r²SCAN's. ε∞ and the Born charges are from our DFT code, by perturbation theory on a 3×3×3 mesh, and the ions' part of κ from its r²SCAN+rVV10 forces at one k-point. For the charges and the ions' part, our DFT code first relaxed each cell's atoms and volume again, in r²SCAN+rVV10. ε∞, the other values and any relaxed structure shown are of the cells as VASP had relaxed them. The spectrum is VASP's, of independent electrons on a 2×2×2 mesh, with the empty bands raised by HSE06's shift. Tauc's line is fitted where α is 30,000 to 200,000 per cm, and no gap is given where it ends well below the cells' lowest transitions. The index is at 633 nm, from our DFT code's ε∞, with that spectrum's dispersion.", "check_against_measurements": {"summary": "Against measurements on dense films and bulk glasses of oxides and oxynitrides, this method's mean error, and its root-mean-square error in a change, were: density 1% low and 5% (45 cases); Young's modulus 18% low and 21% (29 cases); index 1% high and 3% (34 cases); dielectric constant κ 3% low and 37% (76 cases); Tauc gap 13% low and 23% (31 cases, and 1 with no value). Over amorphous materials of all sorts, they were 1% high and 2% for 50 bond lengths, and 1% high and 13% for 53 coordination numbers. No formation energy or thermal conductivity was compared. Those cases had ε∞, the Born charges and the forces from VASP, so the index and κ with our DFT code's haven't been compared with measurements.", "properties": {"density": {"bar": "met", "least_change_taken_as_resolved": "12%"}, "Young's modulus": {"bar": "missed, with an error in a change of 21% (23% among films), against a bar of 11% and 64% for predicting no change", "least_change_taken_as_resolved": "26%"}, "refractive index": {"bar": "missed, with an error in a change of 4.1% among films, against a bar of 3.5% and 19% for predicting no change", "least_change_taken_as_resolved": "7%"}, "dielectric constant κ": {"bar": "missed, with an error in a change of 37% (45% among films), against a bar of 15% and 90% for predicting no change", "least_change_taken_as_resolved": "57%"}, "Tauc gap": {"bar": "missed, with an error in a change of 23%, against a bar of 9% and 39% for predicting no change", "least_change_taken_as_resolved": "26%"}, "mean bond length": {"bar": "missed, with an error in a change of 2.7% among films, against a bar of 2% and 22% for predicting no change", "least_change_taken_as_resolved": "4%"}, "mean coordination number": {"bar": "missed, with an error in a change of 13% (15% among films), against a bar of 10% and 69% for predicting no change", "least_change_taken_as_resolved": "17%"}}}, "atoms_in_the_cell": {"Ba": 18, "Bi": 20, "O": 55, "Pb": 7}, "density_g_per_cm3": 6.942, "youngs_modulus_gpa": null, "mean_coordination": 4.867, "mean_bond_length_angstrom": 2.471, "formation_energy_ev_per_atom": -1.884, "static_dielectric_constant": 17.779, "refractive_index": 2.171, "tauc_gap_ev": 3.089, "bulk_modulus_gpa": null, "shear_modulus_gpa": null, "electronic_dielectric_constant": 4.368, "hse06_gap_between_levels_at_gamma_ev": 3.308, "failures": [], "structure_from_the_learned_potential": {"cubic_cell_side_angstrom": 13.238, "positions_angstrom": {"Ba": [[5.595, 9.956, 11.511], [8.872, 9.374, 8.309], [1.754, 1.175, 2.1], [11.73, 12.146, 1.12], [4.136, 5.641, 4.135], [9.0, 2.361, 8.129], [5.625, 6.902, 8.754], [8.547, 0.305, 3.057], [11.392, 0.358, 5.53], [8.955, 9.516, 0.616], [13.138, 7.811, 3.609], [11.235, 2.18, 11.853], [12.516, 7.822, 12.586], [4.416, 3.523, 7.668], [5.032, 0.67, 4.469], [13.059, 3.235, 8.169], [5.854, 10.142, 3.129], [13.208, 10.288, 6.759]], "Bi": [[7.803, 12.241, 6.497], [1.802, 2.371, 11.841], [5.099, 10.443, 7.858], [2.437, 6.072, 10.965], [9.991, 9.86, 4.309], [7.028, 3.142, 11.123], [10.386, 6.16, 1.809], [2.876, 8.173, 1.266], [1.913, 6.44, 7.509], [10.898, 4.259, 5.094], [5.281, 0.17, 9.601], [2.302, 0.094, 6.719], [5.295, 2.849, 1.576], [11.524, 2.34, 2.334], [1.54, 10.784, 12.673], [12.772, 13.109, 9.264], [7.33, 6.414, 5.46], [3.266, 8.871, 5.536], [10.66, 11.122, 10.97], [8.838, 6.728, 11.311]], "O": [[12.031, 10.024, 4.534], [6.148, 7.601, 4.234], [3.277, 5.337, 8.962], [2.603, 10.849, 5.678], [7.734, 7.555, 7.113], [6.267, 1.145, 2.244], [12.531, 0.671, 2.988], [4.252, 7.129, 11.283], [12.427, 6.104, 1.471], [0.222, 2.813, 10.58], [2.076, 2.245, 6.995], [0.476, 2.524, 0.187], [6.849, 11.961, 4.661], [7.231, 7.737, 12.265], [9.736, 11.152, 2.694], [8.603, 0.799, 5.992], [4.351, 3.168, 3.413], [11.806, 10.198, 12.433], [6.427, 9.414, 9.087], [4.088, 12.146, 2.772], [10.048, 6.887, 13.087], [10.53, 8.097, 2.383], [6.596, 5.208, 10.854], [2.185, 6.682, 2.617], [10.403, 1.249, 0.988], [6.439, 2.563, 9.235], [9.749, 11.265, 5.941], [2.386, 0.557, 4.71], [1.651, 6.69, 13.034], [9.644, 8.451, 10.573], [12.546, 3.062, 5.532], [11.716, 12.971, 11.211], [9.435, 11.701, 12.688], [1.064, 9.273, 0.937], [3.801, 8.749, 7.756], [1.241, 12.345, 0.686], [4.292, 11.441, 9.504], [2.827, 4.285, 11.953], [3.771, 1.824, 0.692], [6.818, 12.431, 10.672], [12.053, 11.191, 8.936], [3.179, 9.334, 3.153], [2.418, 5.003, 6.06], [10.16, 2.141, 3.898], [1.337, 8.157, 5.829], [0.3, 12.861, 6.833], [11.309, 1.123, 8.426], [5.704, 5.43, 6.377], [10.519, 4.427, 7.187], [3.551, 10.498, 13.135], [9.03, 3.109, 10.686], [5.773, 0.054, 7.58], [13.221, 5.806, 8.12], [6.667, 11.13, 0.617], [11.838, 6.21, 5.266]], "Pb": [[1.534, 3.136, 5.001], [2.091, 11.311, 3.396], [7.659, 12.92, 12.737], [11.311, 6.557, 7.369], [5.651, 6.15, 12.644], [4.6, 12.54, 0.668], [1.249, 5.036, 1.233]]}}, "structure_relaxed_by_dft": {"cubic_cell_side_angstrom": 12.904, "positions_angstrom": {"Ba": [[5.224, 9.494, 11.014], [8.771, 9.122, 8.274], [1.86, 1.085, 1.971], [11.456, 12.017, 1.166], [3.959, 5.24, 3.834], [9.018, 2.298, 8.269], [5.505, 6.598, 8.481], [8.593, 0.733, 2.902], [11.409, 12.846, 5.348], [8.557, 9.093, 0.45], [12.687, 7.836, 3.48], [11.191, 2.317, 11.466], [11.845, 7.405, 12.413], [4.322, 3.205, 7.321], [4.824, 0.538, 4.28], [12.874, 3.501, 8.041], [5.802, 10.135, 2.992], [0.014, 9.425, 7.176]], "Bi": [[7.717, 12.405, 6.363], [2.095, 2.485, 11.454], [5.178, 10.177, 7.421], [2.07, 5.792, 10.588], [9.493, 9.727, 4.429], [6.751, 2.99, 10.954], [9.872, 6.002, 2.284], [2.768, 7.924, 1.044], [2.105, 6.241, 6.953], [10.069, 3.673, 5.311], [5.06, 0.246, 9.284], [2.352, 12.721, 6.716], [5.153, 2.73, 1.344], [11.563, 2.646, 2.1], [1.098, 10.338, 12.235], [12.75, 12.677, 9.27], [7.159, 6.273, 5.182], [3.492, 8.45, 5.011], [10.372, 10.933, 10.891], [8.536, 6.438, 11.098]], "O": [[11.332, 9.26, 5.239], [6.039, 7.756, 4.228], [2.994, 5.095, 8.507], [3.864, 10.542, 5.01], [7.836, 7.132, 6.941], [6.224, 1.11, 2.039], [12.248, 0.908, 3.042], [4.0, 7.01, 10.825], [11.892, 5.844, 1.715], [0.694, 3.862, 10.486], [1.921, 1.909, 6.948], [0.637, 2.394, 0.054], [6.989, 11.985, 4.46], [6.908, 7.53, 11.894], [10.099, 11.402, 3.361], [8.967, 1.064, 5.7], [3.95, 2.809, 3.089], [11.551, 9.937, 12.325], [6.356, 9.029, 8.774], [3.837, 12.008, 2.377], [9.441, 6.336, 0.128], [10.084, 8.089, 2.434], [6.382, 5.035, 10.579], [2.047, 6.548, 2.646], [10.359, 1.516, 0.848], [6.326, 2.386, 8.996], [9.223, 10.897, 6.318], [2.17, 0.229, 4.667], [1.299, 6.313, 12.655], [9.532, 8.298, 10.772], [11.922, 2.697, 5.582], [11.608, 12.644, 11.232], [9.153, 11.502, 12.731], [0.835, 8.896, 0.952], [3.871, 8.546, 7.288], [1.19, 11.935, 0.603], [4.161, 11.141, 8.998], [3.222, 4.316, 11.617], [3.7, 1.766, 0.201], [6.775, 12.19, 10.042], [11.805, 10.798, 9.104], [3.411, 9.078, 2.753], [2.248, 4.556, 5.679], [9.815, 3.111, 3.218], [1.437, 8.819, 5.206], [0.333, 12.076, 7.035], [11.382, 1.273, 8.737], [5.481, 5.256, 6.042], [10.406, 4.391, 7.606], [3.187, 9.891, 12.671], [8.795, 3.045, 10.693], [5.073, 0.502, 7.139], [0.104, 6.201, 7.555], [6.277, 10.768, 0.366], [10.782, 5.673, 4.848]], "Pb": [[1.197, 2.656, 4.871], [2.11, 10.898, 3.38], [7.305, 12.585, 12.349], [10.742, 6.438, 6.996], [5.194, 5.942, 12.27], [4.141, 11.971, 0.232], [1.095, 4.895, 1.394]]}}, "notes_on_the_results": {"why_null": "Values of youngs_modulus_gpa, bulk_modulus_gpa and shear_modulus_gpa that aren't known to be sound are left out."}, "run_times": ["r²SCAN response to a field in our DFT code, 8 runs (100 to 102 atoms): 50 to 63 s each on one H100.", "r²SCAN+rVV10 relaxation in our DFT code, 4 runs (100 to 102 atoms): 76 to 334 s each on 8 vCPUs (AMD EPYC, Intel Xeon).", "r²SCAN+rVV10 force constants in our DFT code, along moves proposed by the learned potential PET-MAD-S 1.6, 4 runs (100 to 102 atoms): 207 to 830 s each on 8 vCPUs (AMD EPYC, Intel Xeon)."]}